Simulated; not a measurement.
{"formula": "TiW", "space_group": "P2_1/m", "property": "optical response and colour of a metal", "method": {"name": "r²SCAN", "program": "dft", "known_error": "In our tests on 21 metals, its reflectance near 633 nm missed the measured one by 4 percentage points in the median, but by 19 to 28 in copper, TiN and AuAl₂, and in an earlier test by 38 in VN."}, "notes": ["The spectrum is that of independent particles, without local fields or spin–orbit coupling. The free electrons' damping isn't calculated, but taken as 0.1 eV. The transitions between bands are smeared by 0.1 eV, and their lifetimes, which would smooth peaks and dips, are left out.", "A reflectance is a flat surface's at normal incidence, and the colour is that of its mirror reflection in daylight. They and ε are means over polarisations. The film is free-standing and has that mean ε, and the sunlight is AM1.5G. The sphere is far smaller than the wavelength, and a value for a range is a mean over photon energy.", "The lowest plasmon is taken as the first energy at which ε₁ rises through zero with an ε₂ under 2, or under 5 if that zero is sharp. The strongest peak of energy loss can lie far higher. Over 8 eV ε₁ often grazes zero, so the plasmon can be many eV wide, and another zero could have counted. Its energy hasn't been tested against measurement."], "values": {"unscreened_plasma_energy_of_free_electrons_eV": 4.1, "least_unscreened_plasma_energy_over_polarisations_eV": 3.55, "polarisation_of_plasmon_and_onset": "in the direction in which the crystal conducts best", "lowest_plasmon_eV": 15.16, "interband_onset_eV": null, "reflectance_percent": {"450 nm": 50, "550 nm": 51, "633 nm": 54, "650 nm": 55}, "permittivity_at_633_nm": {"ε1": -1.9, "ε2": 18}, "interband_ε2": {"0.5 eV": 127, "0.75 eV": 75, "1 eV": 42, "1.25 eV": 27, "1.5 eV": 21, "2 eV": 18, "3 eV": 17, "5 eV": 18}, "plasmonic_quality_−ε1/ε2_at_633_nm": 0.1, "colour_CIELAB": {"L*": 77, "a*": 2, "b*": 2, "C*": 3}, "sunlight_absorbed_by_an_opaque_piece_percent": 37, "daylight_through_a_10_nm_film_percent": 25, "width_of_hyperbolic_range_eV": 0.0, "absorption_of_a_small_sphere_in_water_um2_per_um3": {"400 to 700 nm": 14, "700 to 1350 nm": 4.9}, "mean_interband_ε2_from_800_to_2500_nm": 52}, "structure": {"cell": {"a": 6.361, "b": 4.499, "c": 6.935, "beta": 102.81}, "sites": [["Ti", "2e", 0.1194, 0.25, 0.0136], ["Ti", "2e", 0.2931, 0.25, 0.6654], ["Ti", "2e", 0.6348, 0.25, 0.0147], ["W", "2e", 0.4566, 0.25, 0.3341], ["W", "2e", 0.7888, 0.25, 0.6588], ["W", "2e", 0.9601, 0.25, 0.3371]], "relaxed_in": "r²SCAN", "starting_structure": "a calculated one from the Open Quantum Materials Database"}, "ground_state": {"method": "r²SCAN", "program": "dft", "energy_above_hull_meV_per_atom": 79, "magnetic_order": "none"}, "notes_on_the_results": {"notes": ["The free electrons' plasma energy is 4.10 eV (4.9 along a, 3.7 along b and 3.5 perpendicular to the ab plane). The plasmon is given for light polarised in the direction in which the crystal conducts best. That polarisation's ε₁ first rises through zero at 2.15 eV, but with an ε₂ of 17 that is too damped to count as a plasmon. The lowest zero that is sharp, or has little loss, is the plasmon at 15.16 eV.", "Up to 8 eV, the mean ε₂ of the transitions between bands has a local peak of 22 at 4.3 eV. For light polarised in the direction in which the crystal conducts best, the ε₂ of the transitions between bands is already over 1 at 0.3 eV, the lowest energy that is looked at, so no onset is given. A clear window, in which it stays under 1 just above the plasmon, is looked for only where the plasmon lies under 5 eV.", "At 633 nm, by axis, ε is −4.1 + 19i along b, −1.6 + 18i along a and 0.11 + 18i perpendicular to the ab plane. Depending on the polarisation, the reflectance runs from 52 to 57%, a contrast of 5 points.", "The absorption of a small sphere of it in water has no strong, clear peak between 0.5 and 5 eV, but rises to 29 μm² per μm³ by 5 eV. The sphere's plasmon needs ε₁ near −3.5 and a small ε₂.", "From 1.96 eV to 2.39 eV, ε₁ is negative for one polarisation and positive for another, and that is the widest of several such stretches. But to count as hyperbolic it has to be larger in size than ε₂ in both, and no such range is 0.05 eV wide. Within that stretch it comes nearest at 2.12 eV, where ε is −2.0 + 18i along b and 2.0 + 18i at 6° from c.", "The remaining notes are on the crystal's structure and ground state.", "Another structure of this formula, one from OQMD in space group Cmmm, lies 33 meV per atom below the crystal."]}, "run_times": {"this_property": ["r²SCAN single point with independent-particle optics (12 atoms, 336 k-points, 168-point k-mesh for the optics, 199 bands, k·p interpolation between the k-points): 48 s on 16 vCPUs (AMD EPYC)."]}}